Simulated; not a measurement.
{"formula": "Rb2Pm2US6", "space_group": "C2/m", "property": "magnetic ground state among collinear orders", "method": {"name": "r²SCAN+rVV10", "program": "Our DFT code, and our DFT code for spin–orbit coupling", "known_error": "On compounds of Ce, Yb and the actinides in our tests, it told rightly whether a magnet has a net moment or is an antiferromagnet in 29 of 41, and gave moments to 30 of 43 that have no magnetic order. Its competing phases and elements may have used any of our builds. Put on one zero, their energies agreed within 0.13 meV per atom in nine of ten, but about one magnetic run in fifty ended in another state."}, "notes": ["The moments are spins alone, and a site's is that within a sphere whose radius is about 0.4 of its atom's shortest bond.", "The values with spin–orbit coupling rest on a further run, with no atom moved and the spins started along c. All the others leave it out. A small change in an actinide's spin doesn't show that the coupling matters little.", "Pm is calculated as trivalent, with its 4f electrons held in the core, so their moment and levels are left out. Its PAW file is pslibrary's, regenerated with an added f projector that was set by agreement with VASP.", "A partly filled 5f shell has several states in r²SCAN, and a calculation can end in one that is up to 0.1 eV per atom above the lowest, with another gap and another ranking of the magnetic orders.", "The moments on uranium are the spins alone, without the orbital moment, which opposes the spin and is usually as large or larger. The real moments on uranium, and their order, may be quite different, or they may vanish.", "r²SCAN puts the filled 5f levels of uranium too high and the empty ones too low, so the real gap may be much wider than r²SCAN's.", "With spin–orbit coupling a gap in r²SCAN+rVV10 is usually too narrow, so it needn't be nearer the real one than the gap without."], "caution": "Some of these results are doubtful; see the notes after them.", "structure": {"cell": {"a": 7.139, "b": 12.251, "c": 8.083, "beta": 107.28}, "sites": [["Rb", "4g", 0, 0.1701, 0], ["Pm", "4h", 0, 0.3347, 0.5], ["U", "2c", 0, 0, 0.5], ["S", "4i", 0.2563, 0, 0.3078], ["S", "8j", 0.2257, 0.162, 0.6912]], "relaxed_in": "r²SCAN+rVV10", "starting_structure": "a calculated one from the Alexandria database"}, "values": {"magnetic_order_without_4f_moments": "antiferromagnetic", "kind_of_order_is_decided_in_this_method": false, "net_moment_without_4f_moments_μB_per_formula_unit": 0.0, "site_moments_without_4f_moments_μB": {"U": [1.91, -1.91]}, "with_spin_orbit": {"sizes_of_spin_moments_without_4f_moments_μB": {"U": 1.78}}, "without_it_on_the_same_k_points": {"sizes_of_spin_moments_without_4f_moments_μB": {"U": 1.91}}, "list_of_orders": null}, "ground_state": {"method": "r²SCAN+rVV10", "program": "Our DFT code, and our DFT code for spin–orbit coupling", "energy_above_hull_meV_per_atom": 21}, "notes_on_the_results": {"notes": ["The magnetic order is undecided, since the lowest states are too close to rank with confidence. One of them has a net moment of 2.0 μB per formula unit, and the values are for another. Spins are opposed in half of the U–U pairs at 7.09 Å and in all at 7.14 Å. The spins form alternating (110) layers, 6.0 Å apart. With its spins parallel, the net moment is 2.00 μB per formula unit, which counts the spin outside the spheres too.", "This is the lowest state found from seven collinear starts. With the two compared states relaxed and with the full k-points, this state lies 0.3 meV per U below parallel spins.", "The earlier builds can't add it with PAW files that hold 4f electrons in the core. The runs started from the ground state's moments, but not from its filling of the f orbitals, and may have ended in another. The two runs' gaps are 0.88 eV with the coupling and 0.99 eV without it, and the gap that is given adds that change to the ground state's own. The run with the coupling was started afresh, and also from the state without it. The starts ended within 0.1 meV per atom of each other, and the first is given. The spins' common axis was held where it started, and another may be lower in energy."]}}